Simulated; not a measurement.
{"material": "amorphous SiO₂/largely crystalline HfO₂ with an oxide layer of 50% Ag and 50% Ba", "family": "dipole layers between amorphous silica and largely crystalline hafnia", "design": {"dopant": "Ag", "codopant": "Ba", "share": 50}, "added_cations_1e14_per_cm2": {"Ag": 3.63, "Ba": 3.63}, "method": "Learned potentials made this structure. NEP89 quenched the two films, and PET-MAD relaxed them, and then, with every mass set to 25 u, melted the middle of the stack at 5000 K, held it at 3200 K for 4.5 ps, cooled it to 1400 K in 9 ps and then to 100 K, and relaxed it. r²SCAN at 500 eV (PAW, Γ point, dipole correction) then relaxed it for up to 12 steps, towards 0.12 eV/Å. Atoms tagged 0 stayed where the potentials put them, and those tagged 2 moved as one body. The undoped stacks' and crystalline oxides' values were calculated beforehand in the DFT code, with the same PAW files. A threshold shift is the vacuum step of a blank, which is the same stack with a layer of HfO₂, less this stack's.", "check_against_measurements": "This method missed its check: for six elements, differences between mean shifts were 0.32 V off, where 0.25 was allowed and predicting no change gives 0.44. That supports a large change's direction, and not its size. The other quantities are unchecked. No measured shift was compared for Ag. No measured shift was compared for Ba.", "limits": "There is no silicon channel, gate metal or fixed charge, and the layer was put at the interface by hand. The potentials have no explicit long-range electrostatics. PET-MAD's energies favour large dipoles more than r²SCAN's do, so it probably exaggerates differences between layers. The slab's free faces can set its gap. The melt's height is fixed by an assumed volume for each oxide, which the added thickness mostly repeats.", "note": "This is one small glass. Its step scatters from glass to glass by 0.6 to 1.2 V, depending on the layer, so only the mean of many is a prediction. A state's shares are as the DFT code divides it among the atoms, and another division would give other shares.", "zero_of_the_shifts": "The blank only adds HfO₂ to HfO₂, which should shift nothing, yet its vacuum step lies 0.26 ± 0.05 V from that of the stack with no layer, for an unknown cause. So the zero of these shifts is unsure by about that much, and those from the blank were mostly more negative than the measured ones.", "threshold_shift_of_all_cells_V": {"mean": -1.157, "standard_error": 0.089, "cells": 121, "mean_from_the_stack_with_no_layer": -0.899}, "r2SCAN": {"vacuum_step_hafnia_less_silica_eV": -0.532, "slab_gap_eV": 3.061, "highest_filled_state_shares": {"Si": 0.01, "O": 0.46, "Hf": 0.01, "Ba": 0.01, "Ag": 0.52}, "lowest_empty_state_shares": {"Si": 0.02, "O": 0.48, "Hf": 0.1, "Ba": 0.03, "Ag": 0.37}, "threshold_shift_V": -0.709, "largest_force_left_eV_per_angstrom": 0.103, "dopants": {"Ag": {"effective_coordination_number": 2.55, "oxygen_bond_angstrom": 2.197, "share_of_its_oxygens_on_Si": 0.6, "share_of_its_oxygens_on_Hf": 0.8}, "Ba": {"effective_coordination_number": 5.99, "oxygen_bond_angstrom": 2.794, "share_of_its_oxygens_on_Si": 0.54, "share_of_its_oxygens_on_Hf": 0.62}}, "Si_O_Si_bridges": 40, "oxygens_on_one_Si": 16, "O_O_bonds": 0}, "structure_from_the_learned_potentials": {"cell_angstrom": [10.5, 10.5, 29.0], "elements": "Si Si O O O O Si Si O Si Si Si O O Si O O O O O Si Si Si O Si Si O O Si Si O Si O O O O O Si Si O O O O O O O O O O O Si O Si O O O Si O O O Si O O O O O O O O Si Si O O O O O Hf Hf Hf O O O Hf O O O O O Hf O Hf O Hf O O O O Hf O O Hf O Hf Hf Hf O O Hf Hf O Hf O O O O O Hf O O O O O Hf Hf Hf O Hf O Hf O O O O O O Hf O O O O O Hf O Hf O Ba Ag Ba Ba O Ag Ag O O O Ba Ag O", "tags": "11101110100010000010101010011111000100001110011001001010010111100110010111211111121212222121212112221222111211222212111221212112221111222222112111111111111111", "positions_angstrom": [[0.528, 1.518, 10.564], [8.136, 1.102, 9.156], [1.876, 5.644, 9.533], [2.651, 1.291, 7.186], [0.042, 5.127, 12.302], [8.217, 10.184, 16.653], [3.078, 8.771, 12.557], [8.625, 1.405, 6.076], [7.868, 9.281, 12.618], [2.862, 2.906, 7.116], [1.826, 6.92, 8.469], [10.411, 3.842, 6.026], [5.239, 6.722, 14.763], [6.499, 3.457, 7.35], [7.624, 4.631, 7.394], [4.256, 3.054, 6.195], [7.015, 5.874, 6.57], [8.949, 10.359, 5.654], [3.783, 9.601, 13.766], [7.37, 8.236, 5.528], [7.452, 9.859, 18.068], [3.783, 0.12, 7.223], [2.248, 4.066, 9.814], [3.461, 9.398, 6.192], [7.461, 7.958, 11.831], [7.291, 8.768, 8.734], [8.755, 1.414, 7.719], [8.652, 4.853, 14.151], [8.97, 5.21, 12.598], [7.304, 3.997, 10.187], [2.912, 5.825, 16.319], [4.798, 3.898, 11.666], [2.096, 7.242, 5.323], [6.136, 8.044, 7.844], [7.091, 1.838, 5.59], [5.758, 4.413, 10.449], [9.135, 4.276, 6.939], [0.604, 6.722, 5.81], [6.324, 7.329, 6.38], [3.176, 3.6, 8.575], [9.484, 0.951, 10.103], [0.403, 0.698, 17.88], [7.388, 2.378, 9.855], [7.843, 4.937, 8.957], [9.776, 2.42, 5.444], [7.479, 8.077, 10.185], [1.661, 8.329, 9.284], [1.421, 3.504, 6.609], [3.222, 7.095, 7.646], [10.246, 4.197, 17.917], [3.409, 7.758, 6.168], [8.639, 8.682, 7.775], [4.921, 6.595, 13.17], [4.869, 7.239, 5.659], [3.44, 9.249, 11.061], [10.0, 7.893, 5.545], [8.78, 8.806, 6.126], [1.585, 0.391, 10.01], [7.026, 10.352, 8.982], [5.987, 7.381, 12.259], [1.562, 6.8, 16.39], [4.799, 5.003, 12.883], [1.003, 2.994, 9.928], [5.224, 0.85, 6.999], [3.758, 9.966, 8.684], [8.163, 4.182, 11.564], [3.205, 3.907, 11.153], [0.204, 5.249, 5.19], [0.657, 6.54, 7.428], [2.567, 9.627, 9.748], [5.748, 2.313, 6.478], [0.389, 1.69, 12.137], [10.341, 0.001, 14.962], [10.288, 2.852, 15.369], [7.773, 2.491, 23.805], [1.45, 8.023, 15.317], [1.834, 10.037, 14.767], [9.553, 4.068, 19.72], [7.637, 6.428, 18.505], [3.677, 9.224, 19.401], [2.472, 1.425, 14.784], [2.523, 5.995, 23.799], [0.048, 7.443, 19.456], [10.215, 2.494, 23.748], [8.093, 2.594, 16.612], [7.775, 5.989, 23.8], [2.516, 9.494, 23.802], [10.169, 7.746, 21.791], [8.92, 7.743, 23.378], [3.462, 7.201, 12.761], [6.333, 9.49, 22.278], [8.564, 9.958, 19.238], [8.92, 0.74, 23.38], [9.235, 7.496, 17.898], [7.446, 4.237, 21.988], [5.166, 3.611, 17.164], [3.163, 1.202, 18.864], [3.667, 0.742, 23.378], [4.919, 0.741, 21.793], [7.448, 0.738, 21.992], [9.286, 4.414, 16.099], [4.92, 7.74, 21.791], [3.667, 7.744, 23.375], [3.669, 4.243, 23.379], [4.879, 0.622, 19.72], [6.092, 9.538, 20.252], [8.613, 2.191, 19.375], [1.083, 5.996, 22.272], [2.164, 9.996, 18.356], [1.13, 5.899, 20.141], [6.333, 5.99, 22.277], [7.447, 7.742, 21.99], [4.919, 4.241, 21.795], [10.17, 0.742, 21.792], [6.349, 6.352, 20.152], [10.216, 5.995, 23.745], [5.161, 7.862, 19.632], [9.072, 6.076, 19.935], [0.236, 5.885, 15.94], [2.197, 7.746, 21.984], [2.198, 0.745, 21.986], [0.65, 2.546, 20.158], [6.332, 2.488, 22.278], [5.062, 5.557, 16.456], [1.08, 9.495, 22.272], [5.796, 2.39, 19.993], [9.666, 1.207, 16.376], [10.211, 9.495, 23.747], [1.084, 2.494, 22.274], [2.522, 2.494, 23.804], [6.653, 8.396, 18.078], [8.481, 6.754, 12.299], [7.237, 5.67, 16.614], [4.833, 6.559, 18.064], [4.958, 9.49, 23.745], [8.92, 4.239, 23.375], [4.964, 2.49, 23.752], [4.966, 5.994, 23.751], [7.768, 9.491, 23.81], [2.198, 4.244, 21.988], [6.29, 0.577, 18.142], [6.818, 2.742, 18.217], [10.17, 4.24, 21.789], [9.976, 0.789, 19.746], [1.513, 9.088, 12.85], [8.375, 1.272, 12.685], [4.555, 8.574, 15.996], [1.628, 3.559, 13.616], [9.066, 8.049, 15.169], [2.86, 9.891, 16.553], [4.543, 0.965, 13.146], [3.892, 2.278, 16.035], [7.634, 4.39, 18.851], [1.466, 7.597, 17.886], [5.409, 2.553, 12.233], [2.77, 4.051, 19.209], [0.715, 7.117, 12.493], [0.785, 9.474, 19.973]]}, "structure_after_r2SCAN": {"cell_angstrom": [10.5, 10.5, 29.0], "elements": "Si Si O O O O Si Si O Si Si Si O O Si O O O O O Si Si Si O Si Si O O Si Si O Si O O O O O Si Si O O O O O O O O O O O Si O Si O O O Si O O O Si O O O O O O O O Si Si O O O O O Hf Hf Hf O O O Hf O O O O O Hf O Hf O Hf O O O O Hf O O Hf O Hf Hf Hf O O Hf Hf O Hf O O O O O Hf O O O O O Hf Hf Hf O Hf O Hf O O O O O O Hf O O O O O Hf O Hf O Ba Ag Ba Ba O Ag Ag O O O Ba Ag O", "tags": "11101110100010000010101010011111000100001110011001001010010111100110010111211111121212222121212112221222111211222212111221212112221111222222112111111111111111", "positions_angstrom": [[0.484, 1.519, 10.521], [8.112, 1.102, 9.143], [1.851, 5.637, 9.513], [2.651, 1.291, 7.186], [-0.21, 5.09, 12.309], [7.679, 10.105, 16.423], [2.888, 8.753, 12.482], [8.625, 1.405, 6.076], [7.664, 9.279, 12.583], [2.862, 2.906, 7.116], [1.826, 6.92, 8.469], [10.411, 3.842, 6.026], [4.925, 6.736, 14.64], [6.499, 3.457, 7.35], [7.624, 4.631, 7.394], [4.256, 3.054, 6.195], [7.015, 5.874, 6.57], [8.949, 10.359, 5.654], [3.489, 9.545, 13.76], [7.37, 8.236, 5.528], [6.896, 9.773, 17.826], [3.783, 0.12, 7.223], [2.187, 4.049, 9.781], [3.461, 9.398, 6.192], [7.276, 7.966, 11.784], [7.291, 8.768, 8.734], [8.755, 1.414, 7.719], [8.238, 4.848, 14.042], [8.713, 5.198, 12.544], [7.183, 3.972, 10.119], [2.457, 5.748, 16.016], [4.682, 3.849, 11.607], [2.096, 7.242, 5.323], [6.136, 8.044, 7.844], [7.091, 1.838, 5.59], [5.622, 4.338, 10.353], [9.135, 4.276, 6.939], [0.604, 6.722, 5.81], [6.324, 7.329, 6.38], [3.176, 3.6, 8.575], [9.444, 0.946, 10.087], [-0.146, 0.612, 17.688], [7.32, 2.366, 9.782], [7.843, 4.937, 8.957], [9.776, 2.42, 5.444], [7.424, 8.053, 10.159], [1.65, 8.338, 9.258], [1.421, 3.504, 6.609], [3.222, 7.095, 7.646], [9.78, 4.043, 17.738], [3.409, 7.758, 6.168], [8.639, 8.682, 7.775], [4.712, 6.593, 13.04], [4.869, 7.239, 5.659], [3.386, 9.309, 11.055], [10.0, 7.893, 5.545], [8.78, 8.806, 6.126], [1.543, 0.407, 9.946], [7.026, 10.352, 8.982], [5.785, 7.408, 12.159], [1.082, 6.694, 16.148], [4.705, 4.997, 12.777], [0.93, 2.99, 9.849], [5.224, 0.85, 6.999], [3.758, 9.966, 8.684], [7.975, 4.143, 11.517], [3.081, 3.866, 11.142], [0.204, 5.249, 5.19], [0.657, 6.54, 7.428], [2.539, 9.65, 9.723], [5.748, 2.313, 6.478], [0.341, 1.689, 12.089], [9.897, -0.082, 14.768], [9.742, 2.728, 15.126], [7.176, 2.379, 23.588], [0.952, 7.908, 15.064], [1.387, 9.957, 14.573], [9.009, 3.972, 19.518], [7.088, 6.337, 18.303], [3.11, 9.129, 19.201], [2.045, 1.328, 14.656], [1.926, 5.884, 23.582], [-0.486, 7.338, 19.22], [9.618, 2.382, 23.531], [7.594, 2.494, 16.447], [7.178, 5.878, 23.583], [1.919, 9.383, 23.585], [9.572, 7.635, 21.574], [8.322, 7.631, 23.161], [3.25, 7.167, 12.594], [5.736, 9.379, 22.06], [7.998, 9.872, 19.002], [8.323, 0.628, 23.163], [8.684, 7.418, 17.689], [6.849, 4.126, 21.771], [4.683, 3.54, 16.967], [2.625, 1.116, 18.638], [3.07, 0.63, 23.161], [4.322, 0.629, 21.576], [6.851, 0.627, 21.775], [8.784, 4.299, 15.944], [4.322, 7.628, 21.574], [3.07, 7.632, 23.158], [3.072, 4.131, 23.162], [4.333, 0.515, 19.507], [5.53, 9.424, 20.025], [8.047, 2.092, 19.202], [0.486, 5.884, 22.055], [1.612, 9.926, 18.165], [0.568, 5.781, 19.92], [5.736, 5.878, 22.06], [6.85, 7.63, 21.773], [4.322, 4.129, 21.578], [9.573, 0.63, 21.575], [5.788, 6.265, 19.939], [9.619, 5.883, 23.528], [4.586, 7.761, 19.418], [8.531, 5.982, 19.708], [-0.212, 5.734, 15.764], [1.6, 7.634, 21.766], [1.601, 0.633, 21.769], [0.087, 2.428, 19.953], [5.735, 2.376, 22.061], [4.594, 5.473, 16.229], [0.483, 9.384, 22.056], [5.245, 2.277, 19.784], [9.146, 1.096, 16.18], [9.614, 9.384, 23.53], [0.487, 2.382, 22.058], [1.925, 2.383, 23.586], [6.09, 8.32, 17.831], [8.265, 6.746, 12.253], [6.766, 5.54, 16.426], [4.348, 6.456, 17.831], [4.361, 9.379, 23.528], [8.323, 4.128, 23.158], [4.367, 2.379, 23.534], [4.368, 5.883, 23.534], [7.171, 9.379, 23.593], [1.601, 4.132, 21.771], [5.735, 0.487, 17.911], [6.291, 2.649, 18.03], [9.573, 4.128, 21.572], [9.401, 0.688, 19.544], [1.301, 9.065, 12.632], [8.301, 1.282, 12.658], [4.207, 8.59, 15.94], [1.342, 3.584, 13.658], [8.593, 7.942, 15.021], [2.305, 9.758, 16.379], [4.262, 0.972, 13.176], [3.481, 2.153, 15.882], [7.115, 4.297, 18.654], [0.942, 7.452, 17.648], [5.246, 2.493, 12.193], [2.137, 3.903, 18.949], [0.478, 7.089, 12.37], [0.219, 9.365, 19.754]]}, "run_times": ["melt and quench of 2 cells with the learned potential PET-MAD, 64 runs (158 atoms): 1,926 to 5,491 s each on 4 vCPUs (AMD EPYC, Intel Xeon).", "r²SCAN relaxation, 122 runs (158 atoms): 113 to 1,238 s each on 16 vCPUs (AMD EPYC, Intel Xeon).", "HSE06 single point, 3 runs (158 atoms): 436 to 869 s each on 16 vCPUs (AMD EPYC, Intel Xeon)."]}